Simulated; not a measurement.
{"formula": "C5H11MnNO6", "space_group": "Cc", "property": "electric field gradients and quadrupole couplings", "method": {"name": "r²SCAN+U+rVV10 (U = 1.7 eV on Mn)", "program": "dft", "known_error": "In our tests on 74 crystals, none a known magnet or with a U, 83 quadrupole couplings lay typically 10% from the measured ones, but small ones can be far off, and in four salts with nearly degenerate d orbitals Fe's Mössbauer splittings were mostly 1.6 to 3 times too large."}, "notes": ["The gradients are for atoms at rest. Vzz is the tensor's principal value of largest size. A coupling is the size of eQVzz/h, for the isotope's tabulated quadrupole moment Q (Stone, IAEA, INDC(NDS)-0833, 2021). A site's number counts its element's sites in the structure's order.", "The gradients are those of the magnetic state, whose order, uneven filling of the orbitals or slight distortion can give a site a gradient or an asymmetry that the structure's symmetry forbids. Where it makes a site's atoms differ, the largest is given. An NQR line leaves out the hyperfine field of that order, which would split it.", "Our tests had no ²H, and no ¹⁴N in a molecule. Where water or a CH₃, NH₃ or NH₄ group turns, a measured coupling is an average, and can be far smaller.", "The remaining notes are on the crystal's structure and ground state.", "In our tests on oxides of divalent Mn or Ni, the gap in r²SCAN with a U was mostly too narrow, by up to 1.8 eV.", "r²SCAN+U+rVV10 can choose the wrong magnetic order, or give one to a crystal that really has none."], "caution": "Some of these results are doubtful; see the notes after them.", "values": {"sites": {"N": {"Vzz_1e21_V_per_m2": 2.76, "asymmetry": 0.98, "isotope": "14N", "quadrupole_coupling_size_MHz": 1.36, "highest_NQR_line_MHz": 1.36}, "H1": {"Vzz_1e21_V_per_m2": 2.78, "asymmetry": 0.09, "isotope": "2H", "quadrupole_coupling_size_MHz": 0.192, "highest_NQR_line_MHz": 0.148}, "H2": {"Vzz_1e21_V_per_m2": 2.5, "asymmetry": 0.03, "isotope": "2H", "quadrupole_coupling_size_MHz": 0.172, "highest_NQR_line_MHz": 0.131}, "H3": {"Vzz_1e21_V_per_m2": 2.74, "asymmetry": 0.1, "isotope": "2H", "quadrupole_coupling_size_MHz": 0.19, "highest_NQR_line_MHz": 0.147}, "H4": {"Vzz_1e21_V_per_m2": 2.77, "asymmetry": 0.07, "isotope": "2H", "quadrupole_coupling_size_MHz": 0.192, "highest_NQR_line_MHz": 0.147}, "H5": {"Vzz_1e21_V_per_m2": 2.77, "asymmetry": 0.1, "isotope": "2H", "quadrupole_coupling_size_MHz": 0.192, "highest_NQR_line_MHz": 0.148}, "H6": {"Vzz_1e21_V_per_m2": 2.76, "asymmetry": 0.1, "isotope": "2H", "quadrupole_coupling_size_MHz": 0.191, "highest_NQR_line_MHz": 0.148}, "H7": {"Vzz_1e21_V_per_m2": 2.5, "asymmetry": 0.04, "isotope": "2H", "quadrupole_coupling_size_MHz": 0.173, "highest_NQR_line_MHz": 0.131}, "H8": {"Vzz_1e21_V_per_m2": 2.5, "asymmetry": 0.03, "isotope": "2H", "quadrupole_coupling_size_MHz": 0.173, "highest_NQR_line_MHz": 0.131}, "H9": {"Vzz_1e21_V_per_m2": 2.71, "asymmetry": 0.07, "isotope": "2H", "quadrupole_coupling_size_MHz": 0.187, "highest_NQR_line_MHz": 0.144}, "H10": {"Vzz_1e21_V_per_m2": 2.31, "asymmetry": 0.03, "isotope": "2H", "quadrupole_coupling_size_MHz": 0.16, "highest_NQR_line_MHz": 0.121}, "H11": {"Vzz_1e21_V_per_m2": 2.28, "asymmetry": 0.04, "isotope": "2H", "quadrupole_coupling_size_MHz": 0.158, "highest_NQR_line_MHz": 0.12}, "Mn": {"Vzz_1e21_V_per_m2": -0.65, "asymmetry": 1.0, "isotope": "55Mn", "quadrupole_coupling_size_MHz": 5.15, "highest_NQR_line_MHz": 1.36}, "C1": {"Vzz_1e21_V_per_m2": 4.19, "asymmetry": 0.44}, "C2": {"Vzz_1e21_V_per_m2": 3.72, "asymmetry": 0.05}, "C3": {"Vzz_1e21_V_per_m2": 4.06, "asymmetry": 0.38}, "C4": {"Vzz_1e21_V_per_m2": 4.25, "asymmetry": 0.47}, "C5": {"Vzz_1e21_V_per_m2": 3.79, "asymmetry": 0.05}, "O1": {"Vzz_1e21_V_per_m2": -12.3, "asymmetry": 0.48, "isotope": "17O", "quadrupole_coupling_size_MHz": 7.63, "highest_NQR_line_MHz": 2.2}, "O2": {"Vzz_1e21_V_per_m2": -12.2, "asymmetry": 0.53, "isotope": "17O", "quadrupole_coupling_size_MHz": 7.55, "highest_NQR_line_MHz": 2.16}, "O3": {"Vzz_1e21_V_per_m2": -12.6, "asymmetry": 0.49, "isotope": "17O", "quadrupole_coupling_size_MHz": 7.81, "highest_NQR_line_MHz": 2.24}, "O4": {"Vzz_1e21_V_per_m2": -10.7, "asymmetry": 0.74, "isotope": "17O", "quadrupole_coupling_size_MHz": 6.6, "highest_NQR_line_MHz": 1.82}, "O5": {"Vzz_1e21_V_per_m2": -12.2, "asymmetry": 0.48, "isotope": "17O", "quadrupole_coupling_size_MHz": 7.56, "highest_NQR_line_MHz": 2.18}, "O6": {"Vzz_1e21_V_per_m2": -10.9, "asymmetry": 0.7, "isotope": "17O", "quadrupole_coupling_size_MHz": 6.73, "highest_NQR_line_MHz": 1.87}}}, "structure": {"cell": {"a": 14.338, "b": 8.312, "c": 8.729, "beta": 121.81}, "sites": [["N", "4a", 0.0028, 0.1977, 0.0046], ["H", "4a", 0.0105, 0.3927, 0.8585], ["H", "4a", 0.0525, 0.336, 0.5162], ["H", "4a", 0.0622, 0.2074, 0.8313], ["H", "4a", 0.1118, 0.1677, 0.2836], ["H", "4a", 0.1128, 0.3624, 0.1963], ["H", "4a", 0.1756, 0.1969, 0.1569], ["H", "4a", 0.269, 0.0425, 0.0268], ["H", "4a", 0.2955, 0.4369, 0.4444], ["H", "4a", 0.4169, 0.2626, 0.2247], ["H", "4a", 0.4407, 0.253, 0.5184], ["H", "4a", 0.4903, 0.4264, 0.4873], ["Mn", "4a", 0.3014, 0.2514, 0.7652], ["C", "4a", 0.0534, 0.2031, 0.5175], ["C", "4a", 0.1083, 0.2333, 0.1729], ["C", "4a", 0.2645, 0.4752, 0.0024], ["C", "4a", 0.3287, 0.0281, 0.5114], ["C", "4a", 0.4974, 0.2367, 0.3425], ["O", "4a", 0.1437, 0.1317, 0.6011], ["O", "4a", 0.2504, 0.3331, 0.9453], ["O", "4a", 0.2456, 0.4752, 0.6193], ["O", "4a", 0.3562, 0.1644, 0.5872], ["O", "4a", 0.3653, 0.0299, 0.921], ["O", "4a", 0.4619, 0.3683, 0.9331]], "relaxed_in": "r²SCAN+U+rVV10 (U = 1.7 eV on Mn)", "starting_structure": "a measured one from the Crystallography Open Database"}, "ground_state": {"method": "r²SCAN+U+rVV10", "program": "dft", "energy_above_hull_meV_per_atom": 120, "magnetic_order": "antiferromagnetic"}, "notes_on_the_results": {"notes": ["By Löwdin's projections, Mn's d orbitals hold 5.20 electrons, and dxy + dx²−y² − (dxz + dyz)/2 − dz² is −0.01, with z along the axis of Vzz. These counts move charge from anions to cations, so they compare only between sites with like neighbours, and to about 0.03 electron. A positive imbalance makes Vzz more positive, but uneven p orbitals, which aren't counted, often outweigh it.", "Where the asymmetry is near 1, Vzz's sign and axis say little.", "The remaining notes are on the crystal's structure and ground state.", "In rougher runs, whose k-points may differ, another magnetic order lies only 2.3 meV per Mn above the one that is given, and has a gap in r²SCAN+U+rVV10 that is about 0.4 eV narrower."]}, "run_times": {"this_property": ["r²SCAN+U+rVV10 single point with electric field gradients (48 atoms, 96 k-points, spin-polarised): 98 s on 16 vCPUs (AMD EPYC).", "r²SCAN+U+rVV10 single point (48 atoms, 96 k-points, spin-polarised): 2.1 min on 16 vCPUs (AMD EPYC).", "Together these used 60 vCPU-minutes."]}}